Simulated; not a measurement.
{"formula": "Ba4Sn5Ge2", "space_group": "P2/m", "property": "plasma frequency and Fermi velocity", "method": {"name": "r²SCAN", "program": "The DFT code and BoltzTraP2 26.3.1", "known_error": "In our tests on 28 metals, its plasma frequencies missed the measured ones by 13% in the median and were mostly too high, most of all in the magnets Fe and FeSn, at 1.7 and 2.6 times the measured."}, "notes": ["BoltzTraP2 interpolated the bands from 8712 irreducible k-points. The sums over the Fermi surface are at 300 K, without spin–orbit coupling. The plasma frequency is Drude's, unscreened. All electrons are taken to have one mean free path λ, which isn't calculated. Correlations that make electrons heavier are left out."], "structure": {"cell": {"a": 7.97, "b": 5.215, "c": 9.018, "beta": 90.83}, "sites": [["Ba", "2m", 0.2458, 0, 0.3786], ["Ba", "2m", 0.2792, 0, 0.8634], ["Sn", "1b", 0, 0.5, 0], ["Sn", "2n", 0.0815, 0.5, 0.6479], ["Sn", "2n", 0.3816, 0.5, 0.1251], ["Ge", "2n", 0.4226, 0.5, 0.6196]], "relaxed_in": "r²SCAN", "starting_structure": "a calculated one from the Alexandria database"}, "values": {"plasma_frequency_eV": 2.53, "rms_fermi_velocity_1e5_m_per_s": 3.93, "resistivity_times_mean_free_path_1e-16_ohm_m2": 33.3, "lowest_plasma_frequency_eV": 2.38, "highest_plasma_frequency_eV": 2.76, "resistivity_times_mean_free_path_along_best_axis_1e-16_ohm_m2": 30.4, "resistivity_times_mean_free_path_along_worst_axis_1e-16_ohm_m2": 36.8}, "ground_state": {"method": "r²SCAN", "program": "dft", "energy_above_hull_meV_per_atom": 74, "magnetic_order": "none"}, "notes_on_the_results": {"notes": ["The plasma frequency is 2.76 eV along [101], 2.41 at 6° from [10−1] and 2.38 along b, with a root mean square of 2.53. On their own k-mesh, these sums have 0.54 states per eV and atom at the Fermi level.", "The resistivity times λ is 30.4 × 10⁻¹⁶ Ω m² at 15° from [101], 33.4 along b and 36.8 at 8° from [10−1], with a harmonic mean of 33.3."]}, "run_times": {"this_property": ["r²SCAN single point with band energies, 15 runs (11 atoms, 128 k-points): from 13 s (bands at 64 k-points) to 1.9 min (bands at 2,178 k-points) on 16 vCPUs (AMD EPYC), summing to 14 min.", "BoltzTraP2, band interpolation and Boltzmann transport, 5 runs (11 atoms, 5 bands): from 2 s (64 irreducible k-points) to 54 s (3,133 irreducible k-points) on 4 vCPUs (AMD EPYC), summing to 70 s.", "BoltzTraP2, band interpolation and Boltzmann transport (11 atoms, 5 bands, 8,712 irreducible k-points): 3.5 min on 32 vCPUs (AMD EPYC).", "Together these used 5.5 vCPU-hours."]}}